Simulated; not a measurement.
{"formula": "BaSiF6", "space_group": "Fm-3m", "property": "large polarons", "method": {"name": "r²SCAN, by Fröhlich's model and Feynman's solution of it, from the band masses, the Born charges and the vibrations at Γ", "program": "dft", "known_error": "In our tests on six simple semiconductors and halides, the electrons' coupling lay within 20% of the value that follows from measurements in five (listed by Devreese, arXiv:cond-mat/0004497) and was half of it in CuCl (whose measured phonon we took from memory), and holes, edges of d or f bands and compounds of Pb, Bi or Po weren't tested."}, "notes": ["Masses are in electron masses, at the polar phonons' energy from each band edge, and α is the Fröhlich coupling. The model leaves out short-range forces, which can trap a carrier whatever its α.", "The remaining notes are on the crystal's structure and ground state.", "The gap of a halide in r²SCAN is typically 25 to 35% too narrow, by our tests."], "caution": "Some of these results are doubtful; see the notes after them.", "structure": {"cell": {"a": 8.567}, "sites": [["Ba", "4a", 0, 0, 0], ["Si", "4b", 0.5, 0.5, 0.5], ["F", "24e", 0.3023, 0, 0]], "relaxed_in": "r²SCAN", "starting_structure": "a calculated one from the Alexandria database"}, "values": {"electron_frohlich_coupling": null, "electron_polaron_binding_meV": null, "electron_polaron_mass_m_e": null, "hole_frohlich_coupling": null, "hole_polaron_binding_meV": null, "hole_polaron_mass_m_e": null, "mean_longitudinal_polar_phonon_meV": null}, "ground_state": {"method": "r²SCAN", "program": "dft", "energy_above_hull_meV_per_atom": 85, "magnetic_order": "none"}, "notes_on_the_results": {"notes": ["A vibration at Γ is imaginary, at 31i cm⁻¹, so the crystal would distort. That vibration's kinetic energy is 100% F.", "ε∞ is 1.75. What follows is for the undistorted crystal, and leaves out any vibration that stays imaginary with the long wave's own field. By the others, 1/ε∞ − 1/ε₀, as a mean over directions, is 0.347. The longitudinal polar modes that screen most lie between 23 and 100 meV. One mean stands for them only roughly. Of all this, only ε∞ counts as a value.", "Electrons, at Γ: the conductivity mass is 0.64, and α uses ⟨√m⟩² = 0.64. Summed over the polar modes, α is 5.30, and with a mean phonon of 42 meV the length √(ħ/2mω) is 11.9 Å. The polaron is bound by 242 meV, and its mass is 2.9. None of these numbers for the electrons counts as a value, since the crystal would distort.", "Holes, at Γ: the conductivity mass is 12, and α uses ⟨√m⟩² = 17, over 3 bands. Summed over the polar modes, α is 27.25, and with a mean phonon of 42 meV the length √(ħ/2mω) is 2.3 Å. The polaron is bound by 3440 meV, and its mass is 210000. With the band's anisotropy, the coupling is taken to add to the polaron's mass as α = 30.78 would in a round band. The bands' mixing, which is left out, would make the polaron heavier. By direction and band, the masses run from about 7.4 to 160 or more, so one mass stands for them only roughly. The polaron's binding and mass are unsure, since so strongly coupled a carrier may well trap itself and hop, which a large polaron's model doesn't describe. None of these numbers for the holes counts as a value, since the crystal would distort.", "The remaining notes are on the crystal's structure and ground state.", "The crystal lies 85 meV per atom above another structure of this formula, a measured one (COD 1530106) in space group R-3m."]}, "run_times": {"this_property": ["r²SCAN DFPT Γ-point phonons, permittivity and Born charges with their ground state (8 atoms, 4×4×4 k-mesh, further k-points of its own for the field's response): 43 s on 4 vCPUs (Intel Xeon).", "r²SCAN single point with band energies (8 atoms, 4×4×4 k-mesh, bands at 49 k-points): 12 s on 4 vCPUs (Intel Xeon).", "Together these used 3.7 vCPU-minutes."]}}